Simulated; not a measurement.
{"formula": "Bi2ZnCrO6", "space_group": "P1", "property": "band gap", "method": {"name": "HSE06, without phonons or spin–orbit coupling, but for the values that name the coupling", "program": "dft", "known_error": "In our tests on 44 magnetic insulators of 3d metals, HSE06 missed the measured gap, mostly an edge of absorption, by 0.7 eV on average, and was usually too wide."}, "notes": ["The least direct gap is taken within one spin.", "HSE06's band edges were sought on its k-mesh, at points where the ground state's bands lie at or near their edges, and where its own levels pointed to a narrower gap. So a place that symmetry doesn't fix is usually taken from those bands, and is only rough.", "That is with the moments along c, and is only an estimate, since a magnet's band edges may be other states in the two methods.", "Coordinates of k are in the reciprocal axes of the conventional cell.", "The remaining notes are on the crystal's structure and ground state.", "r²SCAN+U can choose the wrong magnetic order, or give one to a crystal that really has none.", "With a U, an order of the d orbitals can distort a crystal far more than it really does."], "caution": "The crystal's structure or ground state is in some doubt; see the notes after the results.", "structure": {"cell": {"a": 5.391, "b": 5.468, "c": 5.691, "alpha": 117.17, "beta": 117.55, "gamma": 90.11}, "sites": [["Bi", "1a", 0, 0, 0], ["Bi", "1a", 0.4728, 0.501, 0.971], ["Zn", "1a", 0.723, 0.1921, 0.4595], ["Cr", "1a", 0.1701, 0.6426, 0.3863], ["O", "1a", 0.3279, 0.8287, 0.7936], ["O", "1a", 0.3781, 0.3447, 0.389], ["O", "1a", 0.4111, 0.8259, 0.3299], ["O", "1a", 0.8534, 0.3712, 0.2764], ["O", "1a", 0.8893, 0.8638, 0.2877], ["O", "1a", 0.9951, 0.3651, 0.8997]], "relaxed_in": "r²SCAN+U (U = 1 eV on Cr)", "starting_structure": "a calculated one from the Alexandria database"}, "values": {"band_gap_eV": 1.9, "gap_type": "indirect", "valence_top_at": "zone-boundary point k = (0.5, 0.5, −0.5)", "conduction_bottom_at": "Γ", "least_direct_gap_eV": 2.21, "least_direct_gap_at": "near k = (0.25, 0.5, −0.25)", "band_gap_with_spin_orbit_eV": 1.87, "sizes_of_the_largest_moments_within_atomic_spheres_μB": {"Cr": 1.64}}, "ground_state": {"method": "r²SCAN+U", "program": "dft", "energy_above_hull_meV_per_atom": 86, "band_gap_eV": 0.61, "band_gap_with_spin_orbit_eV": 0.58, "magnetic_order": "ferromagnetic"}, "notes_on_the_results": {"notes": ["Both edges belong to the majority spin.", "The gap with spin–orbit coupling is HSE06's, less the 0.03 eV that the coupling takes from the gap in r²SCAN+U on this structure.", "The coupling changes the ground state's gap by at most a third, and on average narrows its direct gaps by under a third of the least one, so the bands are taken not to be inverted by it.", "The remaining notes are on the crystal's structure and ground state.", "The crystal's relaxation began in space group R3 with 10 atoms in the primitive cell, and didn't keep that symmetry."]}, "run_times": {"this_property": ["HSE06 single point with band energies (10 atoms, 4×4×4 k-mesh, bands at 3 k-points, spin-polarised): 39 s on 16 vCPUs (AMD EPYC)."]}}